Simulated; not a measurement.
{"fragment": "O", "formula": "O", "covered_by": "O*, 12 in the cell, or 13.2 a nm²", "face": "CoAl(110)", "about": "Part of a network of reactions for the thermal atomic layer deposition of CoAl on itself. The slab was cut from the crystal at rev-vdW-DF2's lattice (a = 2.839 Å), and is 6.2 Å thick, with its lowest 50% of atoms held and Al and Co outermost. It's the face that NiAl and RhAl have lowest in rev-vdW-DF2, and its surface energy is 5% above that of CoAl's own lowest, (210), at the middle of the film's range of chemical potentials. In rev-vdW-DF2's tests of this slab with Cl, CO and an adatom, a finer k-mesh than the energies' moved an energy of adsorption by up to 0.02 eV (0.8%), a wider cell (where the site was the same) by 0.006 eV (0.3%), and more held layers by 0.04 eV (1.9%), where the percentages are of those energies' mean size. The clean slab has no moment in rev-vdW-DF2, but r²SCAN+rVV10 has a magnetic state that is 41 meV an atom lower, which isn't used.", "method": "Plane-wave PAW DFT in our DFT code. rev-vdW-DF2 made the structures and vibrations, from starts that learned potentials proposed, and r²SCAN+rVV10, optB88-vdW and RPBE are single points on those structures. optB88-vdW is close kin to rev-vdW-DF2, so their agreement shows little. RPBE has no dispersion, so it binds large fragments too weakly, to the slab and to each other. A star marks what is adsorbed. Energies are electronic, with no zero-point energy unless they say so. PET-MAD ran with D3 dispersion. The slab is Al32Co32, with its lowest 32 atoms held, in a cell of 0.91 nm² by 22.5 Å, with a dipole correction. Its k-mesh is 2×2 shifted for structures and 3×3 shifted for energies, which are extrapolated from a Gaussian smearing of 0.2 eV. Each energy had a search for lower electronic states. rev-vdW-DF2's also tested for a magnet, and the other methods have spin only where it found one. In a bond or a structure the slab's atoms are marked (s) and the layer's (l), and z is from the slab's highest atom under the layer alone. Atoms count as bonded within 1.22 times the sum of their covalent radii plus 0.1 Å, and hollows of different stacking aren't told apart. Wavenumbers are with the slab held still, so by the reduced mass the stretch of a bond to one of its atoms is too low, by up to about half where that atom is much the lighter. The layer is held still too, so the stretch of a heavy atom's bond to one of its light atoms can be several times too low. The layer's copies are spectators, and whatever the equation names is added to them. Every structure has that same count, which stay whole on the slab but are arranged anew, and its energy is taken against the layer alone, as its own search arranged it, which needn't be the lowest way. What is added can squeeze the spectators into the rest of a small cell, which can cost more than on a wide face at this coverage. Only a metal atom that is added, bare or in a complex, may bond to spectators, and not if one of its ligands is their like. Any other bond to one counts as another species, and so as another step. Whether such a layer would form, or last at a process's temperature, isn't tested here.", "the_layer_alone_in_rev-vdW-DF2": {"copies_by_their_bonds": {"O to 2 Al and 1 Co": 8, "O to 2 Al and 2 Co": 4}, "it_rebuilds_the_face": "It moves atoms of the slab by up to about 1.2 Å."}, "known_errors": ["Against 9 binding energies of H, O and small molecules on Ru, Rh and Ir, derived from measurements, the mean absolute error was 0.33 eV (29% of the mean size) in rev-vdW-DF2, 0.49 (43%) in r²SCAN+rVV10, 0.33 (29%) in optB88-vdW and 0.29 (25%) in RPBE. In rev-vdW-DF2, all of them were too strong. RPBE's error is mostly that of NH₃ and two alkanes, which it binds too weakly or not at all. In rev-vdW-DF2, 7 differences between them of over 0.2 eV (0.61 on average) were 25% off, and 100% had the right sign. So rev-vdW-DF2 missed our pass mark (0.2 eV and 25%, with differences under 50% off and 85% right in sign). Trends between faces are barely tested. No measured case had a halogen, a precursor or a large ligand, or was on Mo or a compound.", "That check is of clean faces. Among spectators only two values were checked, water's binding among O on Ru and CO's barrier to burning among O on Rh (with 0.44 of a layer, against the measured 0.5), and the mean absolute error was 0.18 eV (20% of the mean size) in rev-vdW-DF2, 0.33 (37%) in r²SCAN+rVV10, 0.18 (21%) in optB88-vdW and 0.27 (30%) in RPBE. These are too few for a pass.", "A lower arrangement may exist. A fragment that is no step's reactant has seldom had such a start.", "Of 161 random states and tops on covered faces, a search twice as long from another seed found one lower by over 0.1 eV for 29 (18%), by 1.12 eV at most, and only a higher one for 25. It found one for 1 of the 2 that had none.", "In 14 random cases with no spin in the narrower cells, VASP's r²SCAN+rVV10 gave the saddles' heights over their two ends within 0.008 eV of this program's on average (1.0% of their mean size), and 0.04 eV at worst."], "search": "The learned potential PET-MAD relaxed 128 starts, and then 64 changes to the lowest. Some were set aside, as one of the slab's atoms left its site (10 starts); it bonded to a spectator (8 starts); two spectators came within bonding distance (7 starts). Another learned potential relaxed the lowest again. DFT relaxed 6 of the proposed structures.", "reaction": "H2O(g) → O* + H2(g)", "its_energy_eV": {"clean": {"rev-vdW-DF2": -0.77, "r²SCAN+rVV10": -0.83, "optB88-vdW": -0.92, "RPBE": -0.31}}, "in_rev-vdW-DF2": {"bonded": "O to 2 Al and 1 Co", "bonded_on_the_clean_face": "O to 2 Al and 1 Co", "bonds_to_the_slab_Å": {"O1–Al(s)": [1.76, 1.77], "O1–Co(s)": [1.98]}, "bader_charge_e": -1.47, "work_function_eV": {"the_layer_alone": 5.11, "with_it": 5.57}, "moment_of_the_cell_μB": {"the_layer_alone": 0.5, "with_it": 0.0}, "wavenumbers_cm-1": "341 495 656", "sum_of_the_atoms_moments_without_their_signs_μB": {"about": "Some moments are opposed, so a change in the cell's moment may be one of their order.", "the_layer_alone": 11.5, "with_it": 9.1}, "to_the_nearest_spectators_Å": ["O1–O(l) 2.76", "O1–O(l) 2.82", "O1–O(l) 2.88"], "structure_Å": "O1 0.00 0.00 -0.07; Al(s) -0.51 -1.40 -1.00; Al(s) 1.47 0.66 -0.79; Co(s) -1.23 0.91 -1.32; O(l) 1.63 2.23 0.02; O(l) -2.27 1.64 0.27; O(l) -1.66 -2.35 -0.07"}, "doubts": ["Some of these results are doubtful; see the notes after them."], "notes_on_the_results": {"doubts": ["O*, with the layer, moves an atom of the slab by about 1.36 Å, so it doesn't simply lie on the face as that was cut.", "O* has a moment, but r²SCAN+rVV10 would make the whole slab a magnet. So that method ran without spin, and its energy includes rev-vdW-DF2's change with spin, of -0.18 eV.", "In rev-vdW-DF2 5 of 6 starts of O* didn't stay as they were. The lowest of those moved an atom of the surface by 1.9 Å, 1.48 eV below the given state, which may be short-lived.", "The layer alone has a moment, but r²SCAN+rVV10 would make the whole slab a magnet. So that method ran without spin, and its energy includes rev-vdW-DF2's change with spin, of -0.57 eV.", "The layer alone has a moment in RPBE that differs from rev-vdW-DF2's by over 2 μB, so that energy may include the slab's own magnetism.", "The layer alone had the program's warning on its electronic state: changed order."]}, "run_times": ["a search for a fragment's layers with the learned potential PET-MAD (80 atoms): 2,320 s on 16 vCPUs (AMD EPYC).", "anneals by molecular dynamics, and relaxations with a learned potential, and not DFT, 2 runs (76 to 77 atoms): 79 to 122 s each on one shared H100.", "relaxations with a learned potential, and not DFT, 3 runs (76 to 77 atoms): 1 to 4 s each on one shared H100.", "rev-vdW-DF2 relaxation of a slab in our DFT code, 18 runs (76 to 77 atoms): 42 to 699 s each on 16 vCPUs (AMD EPYC, Intel Xeon).", "rev-vdW-DF2 single point on a slab in our DFT code, with a search for lower electronic states, 8 runs (76 to 77 atoms): 33 to 2,601 s each on 16 vCPUs (AMD EPYC, Intel Xeon).", "a search for a fragment's poses with the learned potential PET-MAD (65 atoms): 69 s on 16 vCPUs (AMD EPYC).", "a search for a fragment's poses among spectators with the learned potential PET-MAD (77 atoms): 610 s on 16 vCPUs (Intel Xeon).", "r²SCAN+rVV10 single point on a slab in our DFT code, with a search for lower electronic states, 2 runs (76 to 77 atoms): 68 to 151 s each on 16 vCPUs (AMD EPYC, Intel Xeon).", "optB88-vdW single point on a slab in our DFT code, with a search for lower electronic states, 2 runs (76 to 77 atoms): 198 to 255 s each on 16 vCPUs (AMD EPYC).", "RPBE single point on a slab in our DFT code, with a search for lower electronic states, 2 runs (76 to 77 atoms): 166 to 718 s each on 16 vCPUs (AMD EPYC, Intel Xeon).", "rev-vdW-DF2 force constants of an adsorbate by finite differences in our DFT code (77 atoms): 179 s on 16 vCPUs (AMD EPYC)."]}